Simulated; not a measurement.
{"property": "XPS core-level shifts at a defect", "host": "Hf₀.₅Zr₀.₅O₂ in hafnia's polar orthorhombic form, with Hf and Zr in alternate (001) planes", "formula": "HfZrO4", "space_group": "Pc", "defect": "an interstitial H next to an interstitial H", "symbol": "H_i–H_i(0)", "charge": 0, "series": ["Core-level shifts of the host's atoms around an interstitial guest next to an interstitial H in Hf₀.₅Zr₀.₅O₂ in hafnia's polar orthorhombic form, with Hf and Zr in alternate (001) planes"], "method": "Every value is calculated by DFT, and not measured, in the plane-wave PAW program VASP 6.6.1. The cell has 144 sites, on a lattice from r²SCAN in our DFT code, with one mean-value k-point, a cutoff of 410 eV and the PAW files H, Hf_sv_GW, O and Zr_sv. The start is the lowest state of this charge in an earlier search of many sites, shapes and spins, in r²SCAN and HSE06. Its relaxation is in the meta-GGA r²SCAN, as a closed shell. That state's bonds, charges and core levels are used to choose at most three atoms, within 5.5 Å of the defect. On that structure, r²SCAN, the screened hybrid HSE06 and the GGA PBEsol give each one's binding energy as the difference of two total energies (ΔSCF), without and with a whole core hole. Its electron leaves the cell, the valence electrons relax, and the atoms and the other core electrons are held. The hole has no spin, and there is no spin–orbit coupling. Such an energy holds a constant of the PAW file, so only its shift is given, from a reference in the same supercell. Our own code aligns each cell with the perfect one by its far atoms' core levels, and takes out the potential of a charged defect's images, as Kumagai and Oba's point charges (Phys. Rev. B 89, 195205) in the crystal's calculated static permittivity. Bader charges are from critic2, with the smooth valence density summed in the whole density's basins, so they can differ from all-electron ones. The warm-ups start from neutral atoms' density, which in a charged cell draws a harmless warning from VASP's mixer (BRMIX).", "definitions": "A positive shift is to a higher binding energy. It's that between two peaks of one sample, with one Fermi level, in the limit of few defects. A defect that moves the Fermi level also moves all the peaks together, which isn't counted. A charged defect's own potential is counted, with no screening by free carriers or by a nearby defect of the other sign. The initial-state part is from the Kohn–Sham core level in the ground state, and the screening part is the rest, which is negative where the electrons screen the hole better than at the reference. The final state is the one that an SCF with a closed shell reached, and there are no satellites, widths or intensities. Few atoms lie beside a dilute defect, so a shift doesn't show that its peak could be seen. A small v is a vacancy.", "lab_check": "This method missed its lab check, whose mark was a mean miss of 25%. On 36 shifts of a host's atom with one or two known bonds changed, r²SCAN's mean miss was 0.63 eV, or 56% of the measured shifts' mean size (59% in HSE06 and 52% in PBEsol). Of the 34 that were measured at 0.3 eV or more, it gave 33 the right sign and 1 almost no shift, but it gave the smaller shift of Si–H in silicon the wrong sign. All are lines of O, C, Si, Ge or As, so no metal's line was checked, and none was measured at a lone defect in a bulk crystal. They are of the same bond at a surface, at an interface or in a film, where its strain, screening and charge differ. Our shift was too large in 13 of the 14 where our defect was charged (mostly O–H), and too small in 15 of the 22 where it was neutral. On 6 shifts between two forms of a guest, mostly in heavily doped or implanted samples, r²SCAN's mean miss was 2.55 eV (89%), with every sign right. Most of that miss is from two shifts in SiO₂ between forms of opposite charge, which it made about 2.5 times too large.", "known_error": "In our tests in r²SCAN, a cell about twice as large moved 35 shifts at 16 charged defects by a mean 0.02 eV (1.5% of their mean size) and at most 0.08, and 12 shifts at 6 neutral ones by a mean 0.04 eV (6%) and at most 0.15, at a deep defect in silicon. A cutoff of 600 eV with harder PAW files for the light elements moved 20 shifts by a mean 0.01 eV (0.7%). Like atoms' core levels in the perfect cells differ by up to 0.04 eV, and mostly by under 0.01, so a shift of under 0.1 eV means little. Searching 61 defects again, with three times the random moves, found a lower state at 7 of their 183 stable charges (4%).", "notes": ["H has no core level.", "In our tests on a few gas molecules, this PAW file for Hf, with its frozen core, made Hf 4f shifts from the HfO₂ molecule's line about 0.3 eV (19%) larger than all-electron ΔSCF's in PySCF."], "lines": [{"line": "Zr 3d", "atom": "Zr5", "which": "the Zr whose bonds the defect changes most, or one of several such, which is on or near a site of its own, 2.1 Å from the nearest part of the defect", "neighbours_in_r²SCAN": "7 O at 2.07 to 2.37 Å and 2 H at 2.08 to 2.30 Å", "Bader_charge_in_r²SCAN_e": 2.65, "against": "the line of Zr in the perfect crystal", "shift_eV": {"r²SCAN": 0.08, "HSE06": 0.09, "PBEsol": 0.05}, "agreement_between_methods": "The three methods agree that it's within 0.1 eV of zero. They span 0.04 eV.", "parts_in_r²SCAN_eV": {"initial_state": 0.17, "screening": -0.09}, "alignment_and_images_included_in_r²SCAN_eV": 0.04, "reference_sites_in_r²SCAN": [{"neighbours": "7 O at 2.04 to 2.26 Å", "Bader_charge_e": 2.67}]}, {"line": "O 1s", "atom": "O8", "which": "of the O at and around the defect, the one with the largest initial-state shift, which is on or near a site of its own, 2.3 Å from the nearest part of the defect", "neighbours_in_r²SCAN": "2 Hf at 2.14 to 2.32 Å and 2 Zr at 2.18 to 2.20 Å", "Bader_charge_in_r²SCAN_e": -1.34, "against": "the line of O on the same kind of site in the perfect crystal", "shift_eV": {"r²SCAN": -0.17, "HSE06": -0.17, "PBEsol": -0.17}, "shift_from_the_mean_line_of_all_its_sites_eV": {"r²SCAN": 0.04, "HSE06": 0.06, "PBEsol": 0.05}, "agreement_between_methods": "The three methods agree on the sign. They span 0.00 eV, or 0% of their mean size.", "parts_in_r²SCAN_eV": {"initial_state": -0.14, "screening": -0.03}, "alignment_and_images_included_in_r²SCAN_eV": 0.04, "reference_sites_in_r²SCAN": [{"is_this_atom's": true, "share": 0.25, "neighbours": "2 Hf at 2.12 to 2.24 Å and 2 Zr at 2.15 to 2.26 Å", "Bader_charge_e": -1.34, "shift_from_the_mean_eV": 0.21}, {"share": 0.25, "neighbours": "2 Hf at 2.13 to 2.25 Å and 2 Zr at 2.13 to 2.26 Å", "Bader_charge_e": -1.34, "shift_from_the_mean_eV": 0.23}, {"share": 0.25, "neighbours": "2 Hf at 2.04 to 2.13 Å and 1 Zr at 2.17 Å", "Bader_charge_e": -1.32, "shift_from_the_mean_eV": -0.22}, {"share": 0.25, "neighbours": "2 Zr at 2.04 to 2.16 Å and 1 Hf at 2.13 Å", "Bader_charge_e": -1.32, "shift_from_the_mean_eV": -0.22}]}, {"line": "Hf 4f", "atom": "Hf12", "which": "of the Hf at and around the defect, the one with the largest initial-state shift, which is on or near a site of its own, 2.4 Å from the nearest part of the defect", "neighbours_in_r²SCAN": "7 O at 2.08 to 2.26 Å and 1 H at 2.43 Å", "Bader_charge_in_r²SCAN_e": 2.65, "against": "the line of Hf in the perfect crystal", "shift_eV": {"r²SCAN": 0.14, "HSE06": 0.15, "PBEsol": 0.13}, "agreement_between_methods": "The three methods agree on the sign. They span 0.02 eV, or 14% of their mean size.", "parts_in_r²SCAN_eV": {"initial_state": 0.17, "screening": -0.03}, "alignment_and_images_included_in_r²SCAN_eV": 0.04, "reference_sites_in_r²SCAN": [{"neighbours": "7 O at 2.04 to 2.25 Å", "Bader_charge_e": 2.66}]}], "structure_in_r²SCAN": {"shape": "One H lies between the sites, with 1 H at 0.74 Å and 1 O at 1.67 Å. One H lies between the sites, with 1 H at 0.74 Å, 1 O at 1.73 Å and 1 Zr at 2.08 Å. Those two atoms are 0.74 Å apart.", "largest_force_eV_per_Å": 0.02, "triplet_above_the_closed_shell_at_this_structure_and_k_point_eV": 4.55, "nearest_and_most_shifted_atoms": {"columns": "atom, x, y and z (Å from the defect's middle), Bader charge (e), and initial-state shift (eV; Hf 4f, O 1s and Zr 3d) from its own site in the perfect crystal, or for one of the defect's own atoms from its reference", "rows": ["H1 -0.284 0.197 -0.135 +0.04 –", "H2 0.284 -0.197 0.135 -0.09 –", "O3 -0.996 1.069 -1.367 -1.32 +0.00", "O4 1.428 -1.256 0.894 -1.33 -0.01", "Zr5 -0.271 -0.168 2.140 +2.65 +0.17", "O6 1.106 -1.152 -1.664 -1.35 +0.01", "O7 0.567 1.608 1.469 -1.32 -0.09", "O8 -1.354 -1.618 0.896 -1.34 -0.14", "O9 -2.035 0.827 1.346 -1.32 +0.12", "Hf10 -2.618 -0.178 -0.411 +2.65 +0.15", "Hf11 0.075 -2.544 -0.393 +2.65 +0.08", "Hf12 0.057 2.591 -0.417 +2.65 +0.17", "Hf13 2.736 -0.184 -0.412 +2.65 +0.06", "O14 1.753 1.487 -1.105 -1.33 +0.07", "O15 -1.514 -1.475 -1.645 -1.35 +0.11", "Zr16 -0.272 -0.149 -2.978 +2.67 +0.01", "Zr17 2.406 -2.573 2.164 +2.67 -0.13", "O18 1.108 3.894 -1.669 -1.34 +0.11"]}, "primitive_cell_Å": ["0.0000 5.0511 0.0000", "-0.0077 0.0000 5.0781", "5.2654 0.0000 -0.0080"], "supercell_matrix": [[-2, 1, -1], [1, -2, -1], [-1, -2, 1]], "nearest_image_Å": 12.5}, "run_times": ["r²SCAN relaxation in VASP, with core levels and a triplet's single point (146 atoms): 720 s on 16 vCPUs (Intel Xeon).", "r²SCAN relaxation of the perfect cell in VASP, with core levels (144 atoms): 748 s on 16 vCPUs (AMD EPYC).", "r²SCAN single point in VASP, and its Bader charges in critic2, 2 runs (144 to 146 atoms): 174 to 243 s each on 16 vCPUs (AMD EPYC).", "r²SCAN single points without a core hole and with each, in VASP, from a semilocal warm-up, 4 runs (144 to 146 atoms): 438 to 1,071 s each on 16 vCPUs (AMD EPYC, Intel Xeon).", "HSE06 single point without a core hole, in VASP, from a semilocal warm-up, 2 runs (144 to 146 atoms): 1,276 to 1,685 s each on 16 vCPUs (AMD EPYC, Intel Xeon).", "HSE06 single point with a core hole, in VASP, from a semilocal warm-up, 9 runs (144 to 146 atoms): 953 to 1,858 s each on 16 vCPUs (AMD EPYC, Intel Xeon).", "PBEsol single points without a core hole and with each, in VASP, from a semilocal warm-up, 4 runs (144 to 146 atoms): 208 to 682 s each on 16 vCPUs (AMD EPYC).", "PBEsol single point without a core hole, in VASP, from a semilocal warm-up (144 atoms): 122 s on 16 vCPUs (AMD EPYC)."]}